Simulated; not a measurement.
{"formula": "Zr2ZnGe", "space_group": "P2_1/m", "property": "electric field gradients and quadrupole couplings", "method": {"name": "r²SCAN", "program": "dft", "known_error": "In our tests on 74 crystals, 83 quadrupole couplings of various elements lay typically 10% from the measured ones, and within 25% four times in five, though small ones can be far off."}, "notes": ["The gradients are for atoms at rest. Vzz is the tensor's principal value of largest size. A coupling is the size of eQVzz/h, for the isotope's tabulated quadrupole moment Q (Stone, IAEA, INDC(NDS)-0833, 2021). A site's number counts its element's sites in the structure's order."], "caution": "Some of these results are doubtful; see the notes after them.", "values": {"sites": {"Zr1": {"Vzz_1e21_V_per_m2": 2.37, "asymmetry": 0.83, "isotope": "91Zr", "quadrupole_coupling_size_MHz": 10.1, "highest_NQR_line_MHz": 2.75}, "Zr2": {"Vzz_1e21_V_per_m2": 1.52, "asymmetry": 0.36, "isotope": "91Zr", "quadrupole_coupling_size_MHz": 6.48, "highest_NQR_line_MHz": 1.9}, "Zn": {"Vzz_1e21_V_per_m2": 3.44, "asymmetry": 0.56, "Vzz_axis": "along b", "isotope": "67Zn", "quadrupole_coupling_size_MHz": 10.1, "highest_NQR_line_MHz": 2.88}, "Ge": {"Vzz_1e21_V_per_m2": -1.89, "asymmetry": 0.76, "isotope": "73Ge", "quadrupole_coupling_size_MHz": 8.97, "highest_NQR_line_MHz": 1.42}}}, "structure": {"cell": {"a": 5.444, "b": 3.801, "c": 7.766, "beta": 110.01}, "sites": [["Zr", "2e", 0.2118, 0.25, 0.4263], ["Zr", "2e", 0.7188, 0.25, 0.9296], ["Zn", "2e", 0.6253, 0.25, 0.2907], ["Ge", "2e", 0.1337, 0.25, 0.7907]], "relaxed_in": "r²SCAN", "starting_structure": "a calculated one from the Alexandria database"}, "ground_state": {"method": "r²SCAN", "program": "dft", "energy_above_hull_meV_per_atom": 31, "magnetic_order": "none"}, "notes_on_the_results": {"notes": ["At Zr1, Zr2 and Ge, a coarser mesh of k-points may change the gradient by up to a quarter, or by 0.04 × 10²¹ V/m² where it is small.", "Where the asymmetry is near 1, Vzz's sign and axis say little."]}, "run_times": {"this_property": ["r²SCAN single point with electric field gradients, 2 runs (8 atoms): 19 s (1,260 k-points) and 34 s (2,574 k-points) on 16 vCPUs (AMD EPYC)."]}}